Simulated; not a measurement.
{"formula": "KFeH4P4O14", "space_group": "P-1", "property": "phonon spectrum", "method": {"name": "harmonic phonons by finite displacements in r²SCAN+U+rVV10", "program": "The DFT code for the forces and phonopy 4.13 for the interpolation, with our own scripts for the force constants and sums", "known_error": "In our tests of r²SCAN on magnetic insulators, mostly with a U, the highest optical frequency at Γ, without any longitudinal shift, was typically 1% from the measured one and at worst 35% (17 crystals), and the entropy, which lacks the spins' part, up to 22% too low (4)."}, "notes": ["The force constants are from frozen waves at 8 distinct wavevectors, on a superlattice that is at least 9 Å across.", "The LO–TO splitting is from Born charges and ε∞ found by perturbation theory with PBEsol+U, on the crystal as relaxed in PBEsol+U, with a U of 3.5 eV on Fe, so the longitudinal modes and the highest frequency are less sure than the rest.", "The optical frequencies at Γ are without the shift of the longitudinal modes.", "The sums over the modes are given whether or not the crystal survives to each temperature, and leave out anharmonicity, thermal expansion and the spins' part.", "An instability between the calculated wavevectors could be missed, as could a weak one to a uniform strain.", "The Debye temperature is that of a Debye spectrum with the same mean frequency, and can lie far from the usual one, which rests on the sound waves.", "The dispersion's lines are in the reciprocal axes of the conventional cell, and run from Γ up to the wave that doubles the primitive cell. A point with * is interpolated, which is least sure for the lowest branches, and can make a real mode imaginary. At ζ = 0 the longitudinal modes have their shift for that direction. On a superlattice under 10 Å across, a low mode with * can be off by half or more, as one was in our test of HfVGe.", "Wavevectors q are in the reciprocal axes of the conventional cell.", "The remaining notes are on the crystal's structure and ground state.", "In our tests on oxides, the gap in r²SCAN with a U missed measured ones by 0.5 eV on average, and was about as often too wide as too narrow.", "r²SCAN+U+rVV10 can choose the wrong magnetic order, or give one to a crystal that really has none."], "caution": "Some of these results are doubtful; see the notes after them.", "structure": {"cell": {"a": 4.953, "b": 7.377, "c": 7.704, "alpha": 82.73, "beta": 83.56, "gamma": 75.21}, "sites": [["K", "1a", 0, 0, 0], ["Fe", "1c", 0, 0.5, 0], ["H", "2i", 0.115, 0.7897, 0.4205], ["H", "2i", 0.3096, -0.0082, 0.6147], ["P", "2i", 0.3192, 0.2332, 0.32], ["P", "2i", 0.4184, 0.611, 0.2371], ["O", "2i", 0.1762, 0.2657, 0.1518], ["O", "2i", 0.1711, 0.1566, 0.482], ["O", "2i", 0.2596, 0.6361, 0.0751], ["O", "2i", 0.2716, 0.4096, 0.7992], ["O", "2i", 0.3016, 0.7797, 0.3474], ["O", "2i", 0.3578, 0.433, 0.3613], ["O", "2i", 0.3799, 0.8939, 0.7147]], "relaxed_in": "r²SCAN+U+rVV10 (U = 2.5 eV on Fe)", "starting_structure": "a calculated one from the Open Quantum Materials Database"}, "values": {"has_imaginary_modes": false, "highest_frequency_cm-1": 3035, "optical_frequencies_at_gamma_cm-1": [75, 76, 90, 97, 105, 135, 138, 165, 170, 171, 174, 205, 211, 227, 232, 240, 248, 266, 282, 287, 288, 296, 323, 345, 345, 356, 368, 393, 402, 464, 481, 495, 502, 518, 522, 525, 533, 544, 573, 591, 602, 722, 746, 766, 804, 923, 926, 948, 949, 985, 993, 1010, 1014, 1061, 1063, 1088, 1089, 1123, 1124, 1167, 1198, 1211, 1220, 1293, 1341, 2672, 2689, 2816, 2920], "highest_longitudinal_frequency_at_gamma_cm-1": 3035, "frequencies_at_zone_boundary_cm-1": {"q = (1/2, 1/2, 0)": [34, 79, 81, 102, 103, 104, 115, 122, 131, 148, 149, 154, 177, 191, 196, 211, 232, 238, 246, 261, 266, 269, 284, 288, 306, 323, 325, 339, 354, 366, 387, 394, 451, 493, 493, 508, 522, 526, 531, 557, 558, 569, 586, 596, 727, 740, 773, 795, 918, 925, 950, 962, 989, 998, 1007, 1007, 1060, 1067, 1087, 1105, 1136, 1150, 1184, 1188, 1210, 1257, 1306, 1344, 2678, 2717, 2826, 2914], "q = (0, 1/2, 0)": [44, 60, 65, 75, 95, 98, 106, 121, 138, 139, 150, 156, 173, 182, 191, 200, 214, 238, 241, 264, 269, 282, 283, 283, 304, 333, 339, 346, 348, 377, 391, 401, 467, 482, 485, 523, 523, 527, 530, 539, 556, 582, 595, 613, 719, 749, 770, 809, 930, 932, 952, 979, 980, 1004, 1011, 1019, 1065, 1069, 1080, 1115, 1127, 1136, 1188, 1190, 1219, 1221, 1293, 1341, 2699, 2702, 2817, 2946], "q = (0, 0, 1/2)": [51, 57, 70, 77, 87, 92, 104, 111, 116, 129, 130, 148, 181, 182, 196, 215, 226, 237, 244, 255, 277, 278, 282, 301, 311, 320, 341, 345, 351, 383, 399, 402, 458, 489, 493, 497, 521, 523, 530, 539, 560, 563, 597, 601, 728, 743, 766, 804, 924, 930, 948, 949, 987, 991, 1009, 1012, 1065, 1076, 1093, 1118, 1127, 1130, 1198, 1206, 1216, 1229, 1315, 1341, 2677, 2690, 2816, 2995], "q = (1/2, 0, 1/2)": [55, 64, 78, 92, 94, 101, 106, 111, 118, 138, 155, 175, 179, 188, 204, 205, 230, 235, 245, 266, 276, 277, 280, 295, 312, 324, 331, 343, 351, 354, 387, 396, 455, 479, 492, 511, 520, 529, 529, 551, 557, 563, 583, 605, 733, 736, 774, 799, 920, 930, 937, 954, 988, 1003, 1009, 1010, 1045, 1063, 1092, 1100, 1134, 1145, 1182, 1193, 1211, 1264, 1305, 1343, 2681, 2729, 2830, 2907], "q = (0, 1/2, 1/2)": [61, 66, 74, 75, 94, 95, 106, 116, 125, 132, 143, 144, 157, 196, 199, 220, 229, 235, 241, 257, 259, 273, 279, 294, 317, 321, 343, 348, 356, 356, 397, 401, 469, 470, 493, 515, 526, 532, 538, 540, 550, 575, 595, 605, 721, 745, 770, 802, 932, 936, 943, 965, 982, 996, 1006, 1014, 1063, 1074, 1092, 1118, 1127, 1158, 1174, 1191, 1211, 1235, 1296, 1341, 2680, 2721, 2820, 2927], "q = (1/2, 0, 0)": [66, 75, 84, 89, 100, 103, 109, 114, 125, 136, 156, 159, 172, 184, 202, 220, 225, 232, 238, 264, 269, 279, 279, 291, 305, 323, 339, 341, 348, 380, 390, 395, 463, 464, 503, 514, 522, 524, 536, 544, 554, 560, 590, 598, 726, 741, 774, 799, 921, 930, 937, 950, 985, 1004, 1009, 1010, 1051, 1067, 1086, 1098, 1133, 1162, 1181, 1191, 1205, 1263, 1306, 1342, 2678, 2738, 2831, 2909], "q = (1/2, 1/2, 1/2)": [68, 76, 82, 93, 105, 107, 113, 120, 140, 145, 157, 164, 179, 182, 198, 200, 214, 239, 240, 264, 270, 276, 281, 297, 310, 320, 327, 338, 344, 363, 383, 397, 462, 472, 504, 515, 524, 528, 537, 545, 557, 560, 593, 597, 732, 736, 774, 795, 918, 925, 949, 960, 993, 993, 1005, 1011, 1055, 1060, 1086, 1105, 1136, 1165, 1178, 1193, 1206, 1253, 1307, 1342, 2680, 2712, 2826, 2912]}, "dispersion_cm-1": {"(ζ, 0, 0)": {"ζ = 0": [0, 0, 0, 75, 76, 92, 97, 106, 135, 138, 165, 171, 171, 174, 209, 211, 232, 239, 248, 250, 266, 286, 288, 296, 299, 325, 345, 347, 356, 373, 393, 402, 464, 484, 495, 518, 520, 522, 530, 533, 551, 574, 592, 602, 722, 746, 766, 807, 923, 930, 948, 950, 985, 996, 1010, 1014, 1061, 1065, 1089, 1096, 1124, 1162, 1198, 1211, 1220, 1222, 1304, 1341, 2689, 2774, 2816, 2920], "ζ = 1/4*": [49, 57, 65, 79, 95, 98, 104, 114, 126, 141, 156, 160, 182, 190, 196, 207, 211, 234, 243, 258, 275, 276, 291, 295, 315, 330, 336, 344, 347, 372, 390, 398, 462, 474, 500, 518, 521, 525, 529, 547, 548, 568, 589, 601, 724, 744, 770, 804, 921, 933, 942, 949, 986, 999, 1008, 1013, 1053, 1067, 1088, 1098, 1129, 1165, 1183, 1197, 1210, 1254, 1303, 1342, 2681, 2753, 2828, 2915], "ζ = 1/2": [66, 75, 84, 89, 100, 103, 109, 114, 125, 136, 156, 159, 172, 184, 202, 220, 225, 232, 238, 264, 269, 279, 279, 291, 305, 323, 339, 341, 348, 380, 390, 395, 463, 464, 503, 514, 522, 524, 536, 544, 554, 560, 590, 598, 726, 741, 774, 799, 921, 930, 937, 950, 985, 1004, 1009, 1010, 1051, 1067, 1086, 1098, 1133, 1162, 1181, 1191, 1205, 1263, 1306, 1342, 2678, 2738, 2831, 2909]}, "(0, ζ, 0)": {"ζ = 0": [0, 0, 0, 75, 77, 90, 97, 106, 136, 138, 165, 171, 171, 174, 205, 211, 232, 240, 245, 248, 267, 284, 288, 290, 296, 326, 345, 345, 356, 371, 393, 402, 464, 482, 495, 510, 518, 522, 531, 533, 569, 590, 596, 602, 724, 746, 766, 810, 923, 942, 948, 966, 985, 1008, 1014, 1015, 1061, 1073, 1089, 1109, 1124, 1131, 1193, 1199, 1211, 1220, 1293, 1341, 2689, 2717, 2816, 2965], "ζ = 1/4*": [26, 38, 68, 74, 80, 92, 93, 116, 132, 144, 158, 161, 171, 180, 201, 207, 222, 238, 241, 256, 274, 280, 284, 287, 302, 328, 343, 345, 352, 375, 392, 401, 466, 482, 488, 520, 521, 525, 529, 535, 563, 585, 596, 609, 721, 748, 768, 809, 925, 937, 950, 971, 984, 1006, 1011, 1019, 1063, 1072, 1083, 1113, 1126, 1133, 1190, 1194, 1215, 1221, 1293, 1341, 2692, 2711, 2817, 2956], "ζ = 1/2": [44, 60, 65, 75, 95, 98, 106, 121, 138, 139, 150, 156, 173, 182, 191, 200, 214, 238, 241, 264, 269, 282, 283, 283, 304, 333, 339, 346, 348, 377, 391, 401, 467, 482, 485, 523, 523, 527, 530, 539, 556, 582, 595, 613, 719, 749, 770, 809, 930, 932, 952, 979, 980, 1004, 1011, 1019, 1065, 1069, 1080, 1115, 1127, 1136, 1188, 1190, 1219, 1221, 1293, 1341, 2699, 2702, 2817, 2946]}, "(0, 0, ζ)": {"ζ = 0": [0, 0, 0, 75, 77, 90, 97, 107, 136, 138, 165, 171, 171, 174, 211, 220, 232, 232, 242, 248, 266, 284, 288, 293, 296, 323, 345, 347, 356, 373, 402, 402, 464, 486, 495, 502, 518, 522, 526, 533, 546, 581, 597, 602, 724, 746, 766, 805, 923, 930, 948, 949, 985, 996, 1010, 1014, 1061, 1081, 1089, 1122, 1124, 1124, 1190, 1211, 1220, 1232, 1313, 1341, 2679, 2689, 2816, 3014], "ζ = 1/4*": [29, 43, 57, 69, 83, 89, 95, 106, 131, 134, 149, 156, 175, 189, 201, 216, 227, 235, 242, 253, 273, 280, 286, 297, 303, 321, 345, 347, 352, 378, 400, 403, 461, 488, 494, 499, 520, 523, 526, 538, 548, 575, 597, 602, 726, 744, 766, 804, 924, 930, 947, 949, 986, 994, 1009, 1013, 1063, 1078, 1092, 1119, 1124, 1130, 1193, 1210, 1218, 1230, 1314, 1341, 2678, 2690, 2816, 3004], "ζ = 1/2": [51, 57, 70, 77, 87, 92, 104, 111, 116, 129, 130, 148, 181, 182, 196, 215, 226, 237, 244, 255, 277, 278, 282, 301, 311, 320, 341, 345, 351, 383, 399, 402, 458, 489, 493, 497, 521, 523, 530, 539, 560, 563, 597, 601, 728, 743, 766, 804, 924, 930, 948, 949, 987, 991, 1009, 1012, 1065, 1076, 1093, 1118, 1127, 1130, 1198, 1206, 1216, 1229, 1315, 1341, 2677, 2690, 2816, 2995]}}, "density_of_states": {"bin_width_cm-1": 200, "percent_of_modes": [20, 24, 16, 6, 9, 14, 6, 0, 0, 0, 0, 0, 0, 3, 3, 0]}, "mean_frequency_cm-1": 686, "mean_frequency_by_element_cm-1": {"K": 124, "Fe": 258, "H": 1552, "P": 637, "O": 523}, "debye_temperature_of_the_mean_frequency_K": 1315, "widest_gap_cm-1": 1328, "branch_groups": [{"branches": 32, "range_cm-1": [0, 403], "kinetic_energy_percent": {"O": 68, "P": 13}}, {"branches": 12, "range_cm-1": [451, 613], "kinetic_energy_percent": {"O": 75, "P": 21}}, {"branches": 2, "range_cm-1": [719, 749], "kinetic_energy_percent": {"O": 50, "P": 47}}, {"branches": 1, "range_cm-1": [766, 774], "kinetic_energy_percent": {"H": 92}}, {"branches": 1, "range_cm-1": [795, 818], "kinetic_energy_percent": {"H": 92}}, {"branches": 8, "range_cm-1": [918, 1031], "kinetic_energy_percent": {"O": 59, "H": 25, "P": 16}}, {"branches": 10, "range_cm-1": [1045, 1264], "kinetic_energy_percent": {"O": 50, "P": 29, "H": 21}}, {"branches": 1, "range_cm-1": [1293, 1320], "kinetic_energy_percent": {"H": 80, "O": 12}}, {"branches": 1, "range_cm-1": [1341, 1344], "kinetic_energy_percent": {"H": 92}}, {"branches": 2, "range_cm-1": [2672, 2804], "kinetic_energy_percent": {"H": 92}}, {"branches": 1, "range_cm-1": [2815, 2838], "kinetic_energy_percent": {"H": 92}}, {"branches": 1, "range_cm-1": [2907, 3035], "kinetic_energy_percent": {"H": 93}}], "zero_point_energy_meV_per_atom": 127.5, "vibrational_free_energy_meV_per_atom": {"50 K": 127, "100 K": 126, "200 K": 119, "298 K": 107, "600 K": 42, "1000 K": -90}, "vibrational_entropy_J_per_K_mol_atoms": {"50 K": 1.2, "100 K": 3.9, "200 K": 9.5, "298 K": 14.4, "600 K": 26.2, "1000 K": 37.0}, "isochoric_heat_capacity_J_per_K_mol_atoms": {"50 K": 2.4, "100 K": 5.7, "200 K": 10.6, "298 K": 14.0, "600 K": 19.6, "1000 K": 22.3}, "isochoric_specific_heat_at_298_K_J_per_g_K": 0.752, "mean_on_site_force_constant_N_per_m": {"K": 43, "Fe": 280, "H": 187, "P": 1034, "O": 404}, "rms_displacement_along_one_axis_at_298_K_Å": {"K": 0.142, "Fe": 0.086, "H": 0.155, "P": 0.089, "O": 0.116}, "rms_displacement_along_one_axis_at_0_K_Å": {"K": 0.064, "Fe": 0.041, "H": 0.126, "P": 0.043, "O": 0.062}, "rms_displacement_by_axis_at_298_K_Å": {"K": {"a": 0.162, "b": 0.116, "c": 0.148}, "Fe": {"a": 0.08, "b": 0.09, "c": 0.087}, "H": {"a": 0.152, "b": 0.171, "c": 0.155}, "P": {"a": 0.087, "b": 0.091, "c": 0.089}, "O": {"a": 0.116, "b": 0.12, "c": 0.114}}}, "ground_state": {"method": "r²SCAN+U+rVV10", "program": "dft", "energy_above_hull_meV_per_atom": 0, "magnetic_order": "antiferromagnetic"}, "notes_on_the_results": {"notes": ["The zone's boundary is listed only where a wave doubles the cell. The softest mode there has 71% of its kinetic energy on O, 17% on P and 12% on K. O moves furthest.", "The displacements are rough, since they rest on long waves that slide layers, chains or molecules past one another.", "The forces are those of its calculated antiferromagnetic order at 0 K."]}, "run_times": {"this_property": ["r²SCAN+U+rVV10 single point, 342 runs (spin-polarised): from 18 s (48 atoms, 32 k-points) to 2.1 min (96 atoms, 16 k-points) on 16 vCPUs, summing to 3.6 h.", "PBEsol+U single point (48 atoms, 18 k-points, spin-polarised): 12 s on 16 vCPUs (AMD EPYC).", "PBEsol+U relaxation, 2 runs (48 atoms, spin-polarised): 30 s (18 k-points, 12 steps) and 51 s (75 k-points, 2 steps) on 16 vCPUs (AMD EPYC).", "PBEsol+U single point with band energies, 2 runs (48 atoms, 75 k-points, spin-polarised): 64 s (bands at 45 k-points) and 78 s (bands at 86 k-points) on 16 vCPUs (AMD EPYC).", "PBEsol+U DFPT permittivity and Born charges with their ground state (48 atoms, 32 k-points, further k-points of its own for the field's response, spin-polarised): 2.0 min on 16 vCPUs (AMD EPYC).", "phonopy, phonon spectrum and thermal properties from given force constants (24 atoms): 14 s on 4 vCPUs (AMD EPYC).", "phonopy, phonon density of states from given force constants (24 atoms): 6 s on 4 vCPUs (AMD EPYC).", "phonopy, phonon dispersion from given force constants (24 atoms): 2 s on 4 vCPUs (AMD EPYC).", "Together these used 60 vCPU-hours."]}}